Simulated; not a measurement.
{"material": "amorphous SiO₂/largely crystalline HfO₂ with an oxide layer of 50% Ce and 50% Gd, at 10.9×10¹⁴ cations/cm²", "family": "thinner and thicker dipole layers between amorphous silica and largely crystalline hafnia", "design": {"dopant": "Ce", "codopant": "Gd", "share": 50, "cations": 12}, "added_cations_1e14_per_cm2": {"Ce": 5.44, "Gd": 5.44}, "method": "Learned potentials made this structure. NEP89 quenched the two films, and PET-MAD relaxed them, and then, with every mass set to 25 u, melted the middle of the stack at 5000 K, held it at 3200 K for 4.5 ps, cooled it to 1400 K in 9 ps and then to 100 K, and relaxed it. r²SCAN in VASP at 420 eV (PAW, Γ point, dipole correction) then relaxed it for up to 12 steps, towards 0.12 eV/Å. Atoms tagged 0 stayed where the potentials put them, and those tagged 2 moved as one body. A threshold shift is the vacuum step of a blank, which is the same stack with a layer of HfO₂, less this stack's. The learned potential is poor for open 4f shells, so it melted Y in place of Gd, and only the DFT relaxation tells the two apart. There Gd is trivalent, with its 4f electrons held in the core, so their levels are left out of the gap. Our DFT code has no PAW file of Eu, Gd or Yb with 4f in the core, so VASP calculated these cells. The undoped ones are our DFT code's. The blank's layer has as many cations as this one. What HSE06 adds to the blank is taken from a blank with eight. No cell was tested for whether bonds still join the silica to the hafnia.", "check_against_measurements": "At this dose the method failed its check. With La, Al and Y, mean shifts from the blank were 0.37 V off, where predicting no shift gives 0.29, though the three came out in the measured order. From the stack with no layer, which wasn't the check's zero, they were 0.20 V off. The measured values were interpolated or scaled from other doses, and the other elements and quantities are unchecked at this one. No measured shift was compared for Ce. Measured with Gd alone, in other stacks: about −0.35 V from a cap of unknown dose, though +0.11 V without the gate's silicon overlayer (Caraveo-Frescas et al., Applied Physics Letters, 2012).", "limits": "There is no silicon channel, gate metal or fixed charge, and the layer was put at the interface by hand. The potentials have no explicit long-range electrostatics. PET-MAD's energies favour large dipoles more than r²SCAN's do, so it probably exaggerates differences between layers. The slab's free faces can set its gap. The melt's height is fixed by an assumed volume for each oxide, which the added thickness mostly repeats.", "note": "This is one small glass. Its step scatters from glass to glass by 0.6 to 1.2 V, depending on the layer, so only the mean of many is a prediction. A state's shares are of its weight inside VASP's PAW spheres, and another division would give other shares.", "zero_of_the_shifts": "The blank only adds HfO₂ to HfO₂, which should shift nothing, yet its vacuum step lies 0.41 ± 0.05 V from that of the stack with no layer, for an unknown cause. So the zero of these shifts is unsure by about that much, and those from the blank were mostly more negative than the measured ones.", "threshold_shift_of_all_cells_V": {"mean": -0.702, "standard_error": 0.07, "cells": 125, "mean_from_the_stack_with_no_layer": -0.285}, "r2SCAN": {"vacuum_step_hafnia_less_silica_eV": 0.303, "slab_gap_eV": 0.947, "highest_filled_state_shares": {"O": 0.86, "Si": 0.0, "Hf": 0.09, "Ce": 0.05, "Gd": 0.0}, "lowest_empty_state_shares": {"O": 0.01, "Si": 0.0, "Hf": 0.0, "Ce": 0.99, "Gd": 0.0}, "threshold_shift_V": -0.865, "largest_force_left_eV_per_angstrom": 0.291, "dopants": {"Ce": {"effective_coordination_number": 4.84, "oxygen_bond_angstrom": 2.226, "share_of_its_oxygens_on_Si": 0.19, "share_of_its_oxygens_on_Hf": 0.5}, "Gd": {"effective_coordination_number": 6.15, "oxygen_bond_angstrom": 2.334, "share_of_its_oxygens_on_Si": 0.29, "share_of_its_oxygens_on_Hf": 0.57}}, "Si_O_Si_bridges": 42, "oxygens_on_one_Si": 12, "O_O_bonds": 0}, "structure_from_the_learned_potentials": {"cell_angstrom": [10.5, 10.5, 31.0], "elements": "O O Si Si Si O O O Si O O Si O O Si O Si O Si Si O O O O O Si O Si O O O O Si O Si Si O O Si O O O O Si O O O O O O Si O O Si O O O O O O Si O Si O Si Si O O O Si Si O O O O O O O Hf O O Hf O Hf O Hf Hf O Hf O Hf Hf O O Hf O O O Hf O O O O O O Hf O O Hf O O Hf O O Hf O Hf O Hf O Hf Hf Hf O Hf O Hf O O O Hf O O O O O O O O O Hf O O Hf O O O O O Ce O Ce Ce Gd Gd O O O O O Gd O Ce Gd O O O Gd O Ce Gd O O O O O Ce", "tags": "111000111001100110111010000111100000001000100111101011110011111010111000221111211121221112211211222122211221112111112111122122111212121122111112111111111111111111111111111111111", "positions_angstrom": [[5.027, 6.793, 13.015], [9.81, 0.736, 10.648], [0.635, 6.014, 10.949], [5.177, 0.056, 6.93], [10.236, 8.836, 7.316], [8.065, 0.122, 8.629], [2.199, 3.565, 12.752], [1.976, 10.366, 10.608], [6.779, 0.748, 12.468], [1.141, 4.42, 7.709], [4.697, 5.555, 5.749], [1.027, 3.112, 11.747], [6.405, 0.658, 10.878], [2.021, 5.082, 5.345], [1.091, 3.98, 6.143], [9.771, 6.826, 11.371], [1.972, 4.459, 18.98], [6.965, 6.523, 6.893], [9.156, 10.131, 9.703], [4.858, 4.794, 9.598], [0.935, 6.23, 9.377], [5.476, 10.496, 8.493], [8.121, 6.833, 9.3], [4.266, 1.364, 6.531], [8.49, 2.088, 6.9], [3.159, 6.142, 5.875], [2.283, 10.496, 5.559], [5.081, 0.266, 10.035], [2.792, 8.718, 12.893], [1.544, 2.459, 10.344], [5.307, 6.144, 10.403], [9.384, 10.019, 6.52], [2.674, 8.983, 6.073], [4.204, 9.258, 6.65], [2.622, 1.268, 6.543], [8.585, 3.684, 6.556], [8.774, 4.814, 7.737], [2.877, 6.382, 7.462], [2.358, 1.198, 9.723], [6.706, 0.15, 6.324], [2.934, 7.616, 5.191], [1.292, 8.655, 6.905], [3.261, 0.733, 12.749], [8.154, 0.487, 7.051], [1.854, 2.555, 5.965], [8.475, 9.102, 10.715], [3.236, 4.77, 9.432], [6.868, 4.963, 12.266], [5.303, 3.635, 10.677], [9.471, 7.399, 7.123], [5.843, 3.674, 12.22], [7.084, 4.106, 5.966], [4.37, 9.566, 10.894], [9.876, 0.67, 12.306], [6.51, 2.342, 12.782], [0.96, 6.08, 14.295], [10.009, 3.853, 5.71], [5.543, 4.683, 8.113], [3.072, 4.31, 15.311], [7.248, 7.374, 11.775], [8.442, 7.52, 10.723], [1.25, 3.792, 17.704], [3.019, 9.902, 11.805], [2.164, 1.002, 8.103], [6.024, 6.372, 11.852], [2.068, 5.464, 8.526], [9.018, 7.248, 14.158], [3.951, 1.443, 9.936], [8.336, 0.585, 12.8], [8.352, 6.4, 7.755], [6.032, 5.204, 6.639], [10.206, 9.215, 8.896], [9.299, 3.37, 24.164], [1.793, 10.23, 23.545], [2.134, 1.904, 22.018], [7.536, 5.368, 15.424], [7.562, 8.777, 22.258], [2.611, 0.169, 20.35], [3.236, 8.631, 23.994], [7.138, 6.285, 20.476], [7.59, 3.764, 21.798], [8.296, 2.207, 20.634], [9.878, 8.714, 25.809], [5.81, 3.629, 22.867], [1.824, 1.636, 25.47], [3.005, 1.594, 23.807], [8.186, 4.121, 16.939], [5.002, 5.741, 22.876], [6.153, 1.666, 17.464], [4.053, 3.412, 23.96], [8.61, 1.451, 23.96], [0.736, 0.31, 21.74], [9.745, 7.231, 20.165], [6.734, 4.786, 24.705], [5.946, 0.025, 22.907], [5.661, 6.076, 17.556], [9.69, 7.064, 23.923], [7.136, 7.777, 25.735], [5.861, 6.65, 24.784], [7.664, 0.767, 21.87], [9.804, 10.205, 23.669], [1.428, 3.586, 23.671], [1.905, 8.682, 25.624], [6.672, 2.138, 23.839], [4.76, 4.056, 13.373], [0.55, 6.957, 25.384], [1.647, 6.846, 23.685], [6.097, 3.488, 16.745], [5.907, 7.356, 21.81], [2.247, 5.205, 21.978], [1.816, 5.061, 25.693], [3.751, 2.063, 20.496], [10.014, 1.948, 22.215], [7.447, 4.122, 18.977], [1.266, 4.847, 16.014], [4.727, 6.965, 20.138], [8.644, 5.274, 23.925], [4.986, 3.742, 20.742], [0.809, 3.713, 21.64], [4.768, 1.592, 22.168], [1.136, 6.952, 21.433], [2.947, 5.207, 23.985], [0.436, 3.419, 25.365], [0.283, 8.904, 21.558], [8.306, 8.574, 24.33], [9.82, 1.454, 25.652], [3.595, 8.915, 20.247], [9.936, 5.274, 22.021], [2.14, 3.2, 20.014], [7.303, 10.367, 24.328], [5.592, 5.232, 19.416], [9.84, 5.244, 25.705], [0.971, 10.062, 17.873], [5.32, 8.422, 23.547], [7.328, 6.757, 23.311], [2.94, 8.159, 22.054], [3.866, 6.797, 25.045], [4.232, 0.055, 24.232], [2.73, 9.245, 15.635], [9.863, 0.54, 20.091], [8.958, 5.328, 20.006], [5.372, 9.37, 21.157], [0.898, 5.378, 19.831], [0.612, 10.304, 25.258], [3.45, 5.06, 18.657], [5.879, 10.295, 13.387], [0.002, 2.166, 12.589], [1.561, 6.517, 17.017], [0.193, 10.018, 13.038], [2.882, 0.255, 17.257], [0.16, 4.481, 11.384], [3.423, 2.174, 14.289], [8.078, 7.616, 16.365], [3.013, 5.692, 13.322], [5.325, 5.145, 15.511], [9.994, 8.512, 16.161], [4.528, 1.657, 18.693], [8.657, 9.054, 18.332], [8.273, 2.088, 16.825], [9.812, 3.42, 20.064], [3.635, 7.086, 17.576], [4.003, 9.121, 18.261], [8.574, 9.208, 20.546], [0.292, 7.827, 18.234], [2.102, 1.632, 15.681], [6.39, 8.483, 15.706], [3.975, 6.866, 15.358], [9.504, 0.552, 17.881], [1.926, 6.449, 11.71], [4.637, 8.872, 14.463], [0.842, 8.484, 14.377], [9.074, 5.85, 17.876], [9.862, 4.228, 15.569], [4.905, 0.814, 16.113], [7.44, 1.146, 19.065], [2.027, 7.704, 19.658], [9.249, 5.397, 13.735]]}, "structure_after_r2SCAN": {"cell_angstrom": [10.5, 10.5, 31.0], "elements": "O O Si Si Si O O O Si O O Si O O Si O Si O Si Si O O O O O Si O Si O O O O Si O Si Si O O Si O O O O Si O O O O O O Si O O Si O O O O O O Si O Si O Si Si O O O Si Si O O O O O O O Hf O O Hf O Hf O Hf Hf O Hf O Hf Hf O O Hf O O O Hf O O O O O O Hf O O Hf O O Hf O O Hf O Hf O Hf O Hf Hf Hf O Hf O Hf O O O Hf O O O O O O O O O Hf O O Hf O O O O O Ce O Ce Ce Gd Gd O O O O O Gd O Ce Gd O O O Gd O Ce Gd O O O O O Ce", "tags": "111000111001100110111010000111100000001000100111101011110011111010111000221111211121221112211211222122211221112111112111122122111212121122111112111111111111111111111111111111111", "positions_angstrom": [[5.192, 6.798, 13.086], [9.786, 0.754, 10.624], [0.662, 6.167, 10.808], [5.177, 0.056, 6.93], [10.236, 8.836, 7.316], [8.065, 0.122, 8.629], [2.17, 3.718, 12.601], [1.937, 10.477, 10.677], [6.721, 0.757, 12.44], [1.141, 4.42, 7.709], [4.697, 5.555, 5.749], [0.988, 3.284, 11.611], [6.375, 0.689, 10.846], [2.021, 5.082, 5.345], [1.091, 3.98, 6.143], [9.89, 7.052, 11.314], [1.756, 4.881, 18.79], [6.965, 6.523, 6.893], [9.14, 10.131, 9.706], [4.861, 4.791, 9.597], [0.875, 6.301, 9.219], [5.476, 10.496, 8.493], [8.132, 6.829, 9.304], [4.266, 1.364, 6.531], [8.49, 2.088, 6.9], [3.159, 6.142, 5.875], [2.283, 10.496, 5.559], [5.047, 0.278, 10.022], [2.706, 8.694, 12.848], [1.503, 2.544, 10.247], [5.346, 6.113, 10.457], [9.384, 10.019, 6.52], [2.674, 8.983, 6.073], [4.204, 9.258, 6.65], [2.622, 1.268, 6.543], [8.585, 3.684, 6.556], [8.774, 4.814, 7.737], [2.877, 6.382, 7.462], [2.331, 1.252, 9.719], [6.706, 0.15, 6.324], [2.934, 7.616, 5.191], [1.292, 8.655, 6.905], [3.367, 0.63, 12.889], [8.154, 0.487, 7.051], [1.854, 2.555, 5.965], [8.356, 9.132, 10.692], [3.238, 4.783, 9.429], [6.864, 4.811, 12.269], [5.288, 3.592, 10.626], [9.471, 7.399, 7.123], [5.707, 3.629, 12.204], [7.084, 4.106, 5.966], [4.313, 9.577, 10.862], [9.834, 0.865, 12.274], [6.072, 2.222, 12.869], [0.792, 6.264, 13.973], [10.009, 3.853, 5.71], [5.543, 4.683, 8.113], [2.904, 4.636, 15.149], [7.438, 7.158, 11.842], [8.479, 7.554, 10.694], [1.032, 4.247, 17.5], [2.991, 9.924, 11.819], [2.164, 1.002, 8.103], [6.108, 6.282, 11.897], [2.068, 5.464, 8.526], [9.013, 7.612, 14.252], [3.928, 1.468, 9.936], [8.288, 0.931, 12.742], [8.352, 6.4, 7.755], [6.032, 5.204, 6.639], [10.206, 9.215, 8.896], [9.102, 3.758, 23.906], [1.596, 10.619, 23.288], [1.947, 2.298, 21.757], [7.42, 5.761, 15.26], [7.325, 9.17, 22.036], [2.463, 0.594, 20.055], [3.039, 9.019, 23.736], [6.898, 6.623, 20.284], [7.391, 4.134, 21.517], [8.115, 2.561, 20.338], [9.68, 9.102, 25.551], [5.627, 4.027, 22.656], [1.627, 2.024, 25.213], [2.808, 1.982, 23.55], [7.986, 4.471, 16.782], [4.8, 6.135, 22.635], [5.951, 2.054, 17.258], [3.856, 3.801, 23.702], [8.413, 1.84, 23.702], [0.578, 0.72, 21.466], [9.512, 7.579, 20.07], [6.537, 5.175, 24.447], [5.744, 0.426, 22.675], [5.451, 6.405, 17.357], [9.493, 7.452, 23.665], [6.939, 8.166, 25.478], [5.664, 7.039, 24.526], [7.476, 1.163, 21.612], [9.607, 10.594, 23.411], [1.231, 3.974, 23.413], [1.708, 9.07, 25.366], [6.488, 2.523, 23.578], [4.608, 4.208, 13.241], [0.353, 7.345, 25.126], [1.45, 7.234, 23.428], [5.946, 3.842, 16.477], [5.695, 7.745, 21.588], [2.031, 5.59, 21.723], [1.619, 5.45, 25.436], [3.563, 2.503, 20.286], [9.842, 2.327, 21.952], [7.227, 4.473, 18.756], [1.107, 5.211, 15.798], [4.544, 7.398, 19.882], [8.446, 5.662, 23.667], [4.756, 4.164, 20.524], [0.592, 4.084, 21.429], [4.567, 1.986, 21.929], [0.963, 7.331, 21.228], [2.75, 5.595, 23.727], [0.239, 3.807, 25.107], [0.139, 9.326, 21.26], [8.109, 8.962, 24.073], [9.622, 1.842, 25.394], [3.421, 9.318, 20.056], [9.726, 5.618, 21.813], [1.929, 3.609, 19.792], [7.106, 10.756, 24.07], [5.371, 5.634, 19.224], [9.643, 5.633, 25.447], [0.8, 10.399, 17.821], [5.123, 8.81, 23.289], [7.13, 7.145, 23.058], [2.751, 8.536, 21.815], [3.668, 7.186, 24.788], [4.034, 0.443, 23.974], [2.546, 9.604, 15.642], [9.635, 0.94, 19.823], [8.708, 5.692, 19.879], [5.164, 9.78, 20.95], [0.677, 5.833, 19.582], [0.414, 10.692, 25.0], [3.22, 5.495, 18.446], [6.068, 10.079, 13.292], [-0.046, 2.369, 12.46], [1.254, 7.009, 16.615], [0.133, 10.249, 13.066], [2.654, 0.683, 17.258], [0.151, 4.652, 11.224], [3.288, 2.47, 14.212], [7.86, 7.981, 16.305], [2.971, 6.037, 13.152], [5.184, 5.57, 15.283], [9.657, 9.273, 16.095], [4.328, 2.123, 18.454], [8.321, 9.301, 18.214], [8.109, 2.486, 16.62], [9.607, 3.833, 19.844], [3.428, 7.537, 17.369], [3.881, 9.57, 18.102], [8.417, 9.63, 20.39], [0.068, 8.137, 18.141], [1.935, 2.009, 15.605], [6.024, 8.713, 15.848], [3.694, 7.234, 15.145], [9.27, 0.733, 17.49], [2.049, 6.575, 11.382], [4.424, 9.292, 14.49], [0.682, 8.698, 14.468], [8.828, 6.264, 17.703], [9.698, 4.597, 15.393], [4.708, 1.173, 15.875], [7.202, 1.496, 18.803], [1.882, 8.081, 19.417], [9.092, 5.748, 13.625]]}, "run_times": ["melt and quench of 2 cells with the learned potential PET-MAD, 64 runs (177 atoms): 2,506 to 5,642 s each on 4 vCPUs (AMD EPYC, Intel Xeon).", "r²SCAN relaxation in VASP, 128 runs (177 atoms): 2,319 to 20,330 s each on 16 vCPUs (AMD EPYC, Intel Xeon).", "HSE06 single point in VASP, 4 runs (177 atoms): 1,984 to 5,320 s each on 16 vCPUs (AMD EPYC)."]}